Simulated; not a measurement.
{"formula": "C5H8S2", "space_group": "P2_1/c", "property": "effective masses", "method": {"name": "r²SCAN+rVV10 without spin–orbit coupling or phonons, as the bare bands' conductivity masses, averaged over each edge's carriers at 300 K", "program": "The DFT code and BoltzTraP2 26.3.1"}, "notes": ["A carrier's mass is the harmonic mean over directions.", "The distance to the next band is the least at one k-point, among the states within 0.1 eV of the edge.", "Coordinates of k are in the reciprocal axes of the conventional cell.", "The remaining notes are on the crystal's structure and ground state.", "In a crystal of molecules, the gap in r²SCAN+rVV10 was typically 35 to 45% narrower than by G₀W₀ in our tests."], "caution": "Some of these results are doubtful; see the notes after them.", "structure": {"cell": {"a": 5.697, "b": 18.897, "c": 5.673, "beta": 108.62}, "sites": [["C", "4e", 0.0239, 0.1185, 0.2161], ["C", "4e", 0.036, 0.6511, 0.5438], ["C", "4e", 0.1505, 0.046, 0.2756], ["C", "4e", 0.2141, 0.1595, 0.4266], ["C", "4e", 0.2403, 0.6254, 0.2711], ["H", "4e", 0.0291, 0.0017, 0.2806], ["H", "4e", 0.1054, 0.1851, 0.9243], ["H", "4e", 0.0986, 0.612, 0.6924], ["H", "4e", 0.1376, 0.1944, 0.5365], ["H", "4e", 0.2595, 0.6394, 0.092], ["H", "4e", 0.2629, 0.0328, 0.1576], ["H", "4e", 0.3551, 0.5793, 0.3497], ["H", "4e", 0.351, 0.1882, 0.3658], ["S", "4e", 0.3039, 0.6975, 0.502], ["S", "4e", 0.3445, 0.0769, 0.5847]], "relaxed_in": "r²SCAN+rVV10", "starting_structure": "a measured one from the Crystallography Open Database"}, "values": {"electron_mass_mₑ": 3.2, "electron_masses_by_direction_mₑ": {"at 11° from [10−1]": 2.4, "along b": 2.7, "at 10° from [101]": 6.5}, "electron_density_of_states_mass_mₑ": 5.4, "effective_density_of_conduction_states_at_300_K_per_cm3": 3.2e+20, "conduction_bottom_at": "near k = (0.12, 0, −0.2)", "distance_to_the_next_conduction_band_eV": 0.0, "hole_mass_mₑ": 7.1, "hole_masses_by_direction_mₑ": {"at 13° from [10−1]": 4.6, "at 13° from [101]": 8.8, "along b": 11}, "hole_density_of_states_mass_mₑ": 8.1, "effective_density_of_valence_states_at_300_K_per_cm3": 5.8e+20, "valence_top_at": "near k = (0.32, 0.03, 0.4)", "distance_to_the_next_valence_band_eV": 0.0}, "ground_state": {"method": "r²SCAN+rVV10", "program": "dft", "energy_above_hull_meV_per_atom": 181, "magnetic_order": "none"}, "notes_on_the_results": {"notes": ["A check of the slopes at some points suggests that the interpolation makes the electrons about 8% too heavy.", "The remaining notes are on the crystal's structure and ground state.", "Its volume ends 5% smaller than in the measured structure from which it began. The calculation leaves out thermal and zero-point expansion."], "on_the_method": {"known_error": "We have no test on crystals of molecules or on bands as narrow as its electrons' and holes', whose masses depend strongly on the functional, and whose real carriers often hop as small polarons."}}, "run_times": {"this_property": ["r²SCAN+rVV10 single point with band energies, 7 runs (60 atoms, 16 k-points): from 7 s (bands at 2 k-points) to 30 s (bands at 320 k-points) on 16 vCPUs (AMD EPYC), summing to 2.4 min.", "BoltzTraP2, band interpolation and Boltzmann transport (60 atoms, 13 bands, 704 irreducible k-points): 23 s on 4 vCPUs (Intel Xeon).", "Together these used 39 vCPU-minutes."]}}